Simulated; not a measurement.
{"formula": "CdTe", "space_group": "F-43m", "property": "the optical frequencies, with the atoms that move in each", "method": {"name": "lattice dynamics at Γ, starting from the crystal as relaxed in OFR2", "program": "VASP 6.6.1", "run_in": "OFR2", "as_run": ["VASP calculated the vibrations at Γ from displacements in OFR2, for the relaxed crystal."], "in_general": "The harmonic frequencies at the zone centre of the primitive cell are calculated in the ground state's own method and magnetic order, for a metal or an insulator. They leave out the longitudinal shift, anharmonicity and the rest of the zone, so they can't show that a crystal is stable. Against 15 or more crystals' measurements, r²SCAN's and HSE06's highest frequency was typically 2 or 3% off, more if soft. Our DFT code gives the force constants, or VASP the forces on displaced atoms, from which our own scripts take them. The scripts impose the crystal's symmetry and the acoustic sum rule, and find the modes."}, "notes": ["VASP calculated the vibrations at Γ from displacements in OFR2, for the relaxed crystal."], "values": {"lowest_optical_vibration_at_Γ_in_cm⁻¹": 140, "highest_vibration_at_Γ_without_the_longitudinal_shift_in_cm⁻¹": 140}, "structure": {"cell": {"a": 6.494}, "sites": [["Cd", "4a", 0, 0, 0], ["Te", "4c", 0.25, 0.25, 0.25]], "relaxed_in": "OFR2", "starting_structure": "a measured one from the Crystallography Open Database"}, "notes_on_the_results": {"notes": ["Optical vibrations at Γ in cm⁻¹: 140 (×3). Its kinetic energy is 53% Cd and 47% Te. In a polar crystal these are the transverse frequencies.", "Each element's frequency in cm⁻¹, if one of its atoms moved in every primitive cell, all in step, with the other atoms held, as a root mean square over sites and directions: Cd 102 and Te 96. The root mean square of all the frequencies at Γ, with the three acoustic ones as zero, is 99 cm⁻¹."]}, "run_times": {"this_calculation": ["VASP, OFR2 forces in one displaced cell for Γ phonons, 2 runs (2 atoms, 7×7×7 k-mesh): 74 s to 2.5 min each on 16 vCPUs."]}}